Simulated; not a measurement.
{"formula": "TiRhSn", "space_group": "Cm", "property": "second-order optical susceptibility", "method": {"name": "r²SCAN perturbation theory to third order, for the electrons at low frequency with the ions held", "program": "The DFT code, with our own scripts for the figures over directions", "known_error": "In our tests on CdTe, ZnGeP₂, GaAs and ZnO, whose gaps in r²SCAN are under 1.5 eV, the largest entries were 1.2, 1.2, 1.35 and 3.2 times those measured with infrared light (ZnO's by Zu et al., arXiv:2304.14532), and a smaller entry was far rougher."}, "notes": ["The response has local fields but no excitons, and keeps r²SCAN's own gap, which is about 0.5 eV on its k-mesh, though a mesh can miss the band edges.", "d is half of χ⁽²⁾, in Voigt's notation with x along a, y along b and z normal to both. Symmetry, and Kleinman's at low frequency, gives the entries that aren't listed, and all change sign in the inverted crystal.", "A powder's d is Kurtz and Perry's root mean square over orientations, which ignores phase matching. The largest d is a size, without its sign.", "The values leave out spin–orbit coupling.", "The remaining notes are on the crystal's structure and ground state.", "In an intermetallic compound, boride, carbide or silicide of a transition metal, the gap in r²SCAN can be too wide as well as too narrow."], "caution": "The crystal's structure or ground state is in some doubt; see the notes after the results.", "structure": {"cell": {"a": 7.623, "b": 4.558, "c": 7.379, "beta": 120.02}, "sites": [["Ti", "2a", 0, 0, 0], ["Ti", "2a", 0.0903, 0, 0.5103], ["Rh", "2a", 0.2863, 0, 0.9127], ["Rh", "2a", 0.3385, 0, 0.3526], ["Sn", "2a", 0.5549, 0, 0.7695], ["Sn", "2a", 0.6439, 0, 0.2819]], "relaxed_in": "r²SCAN", "starting_structure": "a calculated one from the Alexandria database"}, "values": {"powder_d_pm_per_V": 203, "largest_d_with_pump_and_harmonic_polarised_alike_pm_per_V": 367, "light_polarised_for_that_d": "at θ = 4° from z and φ = 0° from x", "d_pm_per_V": {"d33": -365, "d11": -125, "d32": -122, "d12": -31.7, "d13": -23.4, "d31": -13.8}, "refractive_indices_for_light_polarised": {"at θ = 20° from z and φ = 0° from x": 4.93, "along b": 5.001, "at θ = 70° from z and φ = 180° from x": 5.085}, "miller_ratio_pm_per_V": 0.015}, "ground_state": {"method": "r²SCAN", "program": "dft", "energy_above_hull_meV_per_atom": 9, "magnetic_order": "none"}, "notes_on_the_results": {"notes": ["Miller's ratio is the powder's d over the cube of the mean linear susceptibility. The run bounds its own numerical error at 2.10 pm/V in an entry of d.", "The remaining notes are on the crystal's structure and ground state.", "Learned potentials relaxed some other structures of this formula and put them higher, and DFT didn't calculate them, so one may still be lower."]}, "run_times": {"this_property": ["r²SCAN DFPT Raman tensors and χ⁽²⁾ with their ground state (6 atoms, 75 k-points, 847-point k-mesh for the density and further k-points of its own for the field's response): 6.4 min on 16 vCPUs (AMD EPYC)."]}}